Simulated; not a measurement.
{"formula": "ReSbOF10", "space_group": "Cmmm", "property": "orbital make-up of the electronic states", "method": {"name": "r²SCAN+rVV10, with Löwdin's projections of the states", "program": "our DFT code", "known_error": "In our tests on 61 crystals, our DFT code and VASP agreed within 0.05 eV on a centre and 1 point on a share nine times in ten, but another choice of orbitals often changes a share by 10 to 60% of itself, and typically moves a centre by 0.1 eV, or by 0.3 for an early metal's d and 0.7 for a metal's p."}, "notes": ["Our DFT code projects the states on free atoms' orbitals, made orthogonal by Löwdin's method, and our own script averages over energy, so counts and shares are approximate.", "A shell's centre is the mean energy of the middle 80% of its filled states, over all its element's atoms, and its marks are the means around their 10% and 90% points. Its count includes its share of the bonds, so a formally empty shell has one too.", "What a shell has below the lowest energy that is counted, as in the 2s bands of N, O and F, is left out, so its count can be short.", "Energies are from the valence-band top, and states are counted down to −12 eV, or −17 for Sb 5s. A shell may have gaps between its marks, so its centre is a mean and needn't be a level. Weight in a distant band can pull a mark far out, and the centre too.", "The shares of the highest filled and the lowest empty state are means over any states that are degenerate with them. Those within 0.3 eV can differ, since a flatter band nearby can outweigh that state.", "The rest of the states lies in shells that aren't named, such as most elements' outer s, or in no orbital, as between the atoms. Most metals' empty p shells aren't projected on, so their neighbours' counts and shares take in part of that weight.", "These states are calculated without spin–orbit coupling, which would split Re 5d and Sb 5p.", "The remaining notes are on the crystal's structure and ground state.", "In a crystal of molecules, the gap in r²SCAN+rVV10 was typically 35 to 45% narrower than by G₀W₀ in our tests."], "values": {"filled_shells": {"Re 5d": {"electrons_per_atom": 3.5, "centre_eV": -5.27, "lower_mark_eV": -6.0, "upper_mark_eV": -3.9}, "Sb 5s": {"electrons_per_atom": 0.6, "centre_eV": -6.69, "lower_mark_eV": -7.4, "upper_mark_eV": -5.5}, "Sb 5p": {"electrons_per_atom": 0.8, "centre_eV": -3.3, "lower_mark_eV": -4.7, "upper_mark_eV": -1.7}, "O 2p": {"electrons_per_atom": 4.3, "centre_eV": -2.48, "lower_mark_eV": -5.2, "upper_mark_eV": -1.0}, "F 2p": {"electrons_per_atom": 5.5, "centre_eV": -2.0, "lower_mark_eV": -5.0, "upper_mark_eV": -0.5}}, "shares_within_0.3_eV_of_the_valence_band_top_percent": {"F 2p": 99, "O 2p": 1}, "shares_within_0.3_eV_of_the_conduction_band_bottom_percent": {"Re 5d": 60, "F 2p": 38, "the rest": 2}, "shares_of_the_highest_filled_state_percent": {"F 2p": 98, "O 2p": 1}, "shares_of_the_lowest_empty_state_percent": {"Re 5d": 59, "F 2p": 38, "the rest": 3}}, "structure": {"cell": {"a": 10.438, "b": 11.473, "c": 6.472}, "sites": [["Re", "4g", 0.2005, 0, 0], ["Sb", "4j", 0, 0.3205, 0.5], ["O", "4g", 0.3587, 0, 0], ["F", "2a", 0, 0, 0], ["F", "2c", 0.5, 0, 0.5], ["F", "4j", 0, 0.1578, 0.5], ["F", "8o", 0.1734, 0, 0.2769], ["F", "8p", 0.171, 0.1557, 0], ["F", "16r", 0.1268, 0.3333, 0.2962]], "relaxed_in": "r²SCAN+rVV10", "starting_structure": "a measured one from the Crystallography Open Database"}, "ground_state": {"method": "r²SCAN+rVV10", "program": "our DFT code", "energy_above_hull_meV_per_atom": 0, "magnetic_order": "none"}, "notes_on_the_results": {"notes": ["The remaining notes are on the crystal's structure and ground state.", "Its volume ends 5% smaller than in the measured structure from which it began. The calculation leaves out thermal and zero-point expansion.", "The crystal's relaxation began in space group P2 with 26 atoms in the primitive cell, and ended within 0.03 Å of the higher symmetry of space group Cmmm."]}, "run_times": {"this_property": ["Our DFT code, r²SCAN+rVV10 single point with density of states (26 atoms, 4×4×4 k-mesh, 441-point k-mesh for the density of states): 1.7 min on 16 vCPUs (AMD EPYC)."]}}